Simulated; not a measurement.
{"step": "CH2CH(O)CCH* + O* → CHCCH(CH)O* + OH*", "face": "Ir(100)", "about": "Part of a network of reactions for the thermal atomic layer deposition of Ir on itself. The slab was cut from the crystal at rev-vdW-DF2's lattice (a = 3.859 Å), and is 7.7 Å thick, with its lowest 60% of atoms held. In rev-vdW-DF2 its surface energy is 22% above that of the lowest face that was tried, (111). In rev-vdW-DF2's tests of this slab with Cl, CO and an adatom, a finer k-mesh than the energies' moved an energy of adsorption by up to 0.009 eV (0.5%), a wider cell (where the site was the same) by 0.02 eV (0.9%), and more held layers by 0.06 eV (3.3%), where the percentages are of those energies' mean size. This face is as it was cut. A real clean Ir(100) takes on a denser, nearly hexagonal top layer, which many adsorbates undo, and which wasn't calculated.", "method": "Plane-wave PAW DFT in our DFT code. rev-vdW-DF2 made the structures and vibrations, from starts that learned potentials proposed, and r²SCAN+rVV10, optB88-vdW and RPBE are single points on those structures. optB88-vdW is close kin to rev-vdW-DF2, so their agreement shows little, and RPBE has no dispersion, so it binds large fragments too weakly. A star marks what is adsorbed. Each fragment is alone in its cell on a clean face, where a film that grows is crowded and rough. Energies are electronic, with no zero-point energy unless they say so. The slab is Ir80, with its lowest 48 atoms held, in a cell of 1.19 nm² by 25 Å, with a dipole correction. Its k-mesh is 2×2 shifted for structures and 3×3 shifted for energies, which are extrapolated from a Gaussian smearing of 0.2 eV. Each energy had a search for lower electronic states. rev-vdW-DF2's also tested for a magnet, and the other methods have spin only where it found one. Wavenumbers are with the slab held still, so by the reduced mass the stretch of a bond to one of its atoms is too low, by up to about half where that atom is much the lighter. Reactants and products are each at their lowest found, and apart, from runs that aren't among those timed here. Atoms count as bonded within 1.22 times the sum of their covalent radii plus 0.1 Å, and hollows of different stacking aren't told apart.", "search": "The learned potential PET-MAD began 18 scans and 40 guesses with the bonds half made, and refined the lowest, which it also tried at 24 other places. Another learned potential climbed from 32 copies of the lowest tops. DFT tried 2 of the lowest paths, and a lower one may exist. Moves between sites and conformers are taken to be faster than the step. One calculator jumped between all these structures, which is the likely cause of any warning on its trajectory's energy.", "known_errors": ["Against 15 barriers of small molecules on Ru, Rh, Ir and NiAl, derived from measurements (three are those of functionals that match molecular beams, one of them RPBE), the mean absolute error was 0.41 eV (46% of the mean size) in rev-vdW-DF2, 0.50 (55%) in r²SCAN+rVV10, 0.35 (39%) in optB88-vdW and 0.16 (18%) in RPBE. On average rev-vdW-DF2 put the 7 from the gas 0.56 eV (77%) too low, the 5 splittings on the surface 0.29 eV (31%) too low and the 3 recombinations 0.28 eV (22%) too high. In rev-vdW-DF2, 29 differences between them of over 0.2 eV (0.87 on average) were 58% off, and 86% had the right sign. So rev-vdW-DF2 missed our pass mark (0.2 eV and 25%, with differences under 50% off and 85% right in sign). RPBE met it. Trends between faces are barely tested. No measured case had a halogen, a precursor or a large ligand, or was on Mo or a silicide.", "A random 162 steps were searched again on PET-MAD alone, about three times as hard and from another seed. In rev-vdW-DF2 its top was over 0.1 eV lower (about 14% of a typical barrier) in 24, and that much higher in 11. Only 10 of the lower ones were converged saddles that lead to the products, and those were at most 0.5 eV lower.", "As a test of the program alone, VASP made r²SCAN+rVV10 single points on the same structures for 1099 steps of smaller fragments without spin. Its barriers differed from our DFT code's by a mean 0.004 eV (0.6% of their mean size), and by at most 0.03."], "outcome": "The top is a saddle that was converged on DFT's forces, with a negative curvature along its mode. DFT relaxations from its two sides gave the structures before and after it. Those could stop at 0.05 eV/Å, so either may be a shelf and no true minimum.", "top_above_the_reactants_eV": {"rev-vdW-DF2": 1.01, "r²SCAN+rVV10": 1.1, "optB88-vdW": 1.14, "RPBE": 1.15, "range": "0.14 eV, 13% of their mean size (0.13 eV without RPBE)"}, "reaction_energy_eV": {"rev-vdW-DF2": -0.24, "r²SCAN+rVV10": -0.27, "optB88-vdW": -0.15, "RPBE": -0.19, "range": "0.12 eV, 56% of their mean size (0.12 eV without RPBE)", "signs": "agree"}, "rates": {"about": "By transition-state theory, at kT/h over the highest in free energy of the top and the two sides, with no tunnelling, diffusion or count of equivalent paths. Where two fragments meet, a constant is per site, and is to be multiplied by both coverages. The adsorbate's atoms vibrate harmonically on a rigid slab, with imaginary modes and those under 50 cm⁻¹ raised to that, which understates the entropy of what is loosely bound.", "°C": [200, 300, 400], "forward": {"rev-vdW-DF2_zero_point_change_to_the_top_eV": -0.2, "rev-vdW-DF2_prefactor_over_the_top_at_300_°C_per_s": "6.9e+12", "log10_rate_constant_per_s": {"rev-vdW-DF2": [4.1, 5.7, 6.8], "r²SCAN+rVV10": [3.2, 4.9, 6.2], "optB88-vdW": [2.8, 4.6, 5.9], "RPBE": [2.6, 4.5, 5.8], "range": [1.5, 1.2, 1.0], "range_without_RPBE": [1.3, 1.1, 0.9]}}, "backward": {"rev-vdW-DF2_zero_point_change_to_the_top_eV": -0.17, "rev-vdW-DF2_prefactor_over_the_top_at_300_°C_per_s": "6.5e+12", "log10_rate_constant_per_s": {"rev-vdW-DF2": [1.3, 3.3, 4.8], "r²SCAN+rVV10": [0.1, 2.4, 3.9], "optB88-vdW": [0.9, 3.0, 4.5], "RPBE": [0.3, 2.5, 4.1], "range": [1.2, 0.9, 0.9], "range_without_RPBE": [1.2, 0.9, 0.9]}}}, "in_rev-vdW-DF2": {"apart": {"CH2CH(O)CCH*": "C to 2 Ir (×2); C to 1 Ir; O to 2 Ir", "O*": "O to 2 Ir", "CHCCH(CH)O*": "C to 2 Ir (×3); O to 2 Ir", "OH*": "O to 2 Ir"}, "along_the_path": {"before": {"eV_against_the_top_on_the_structures_mesh": -0.99, "parting_C6–H7_Å": 1.1, "forming_H7–O10_Å": 2.44, "bonded": "C to 2 Ir (×2); C to 1 Ir; O to 2 Ir (×2)"}, "top": {"eV_against_the_top_on_the_structures_mesh": 0.0, "parting_C6–H7_Å": 1.35, "forming_H7–O10_Å": 1.36, "bonded": "C to 2 Ir (×3); O to 2 Ir (×2)"}, "after": {"eV_against_the_top_on_the_structures_mesh": -1.1, "parting_C6–H7_Å": 2.36, "forming_H7–O10_Å": 0.98, "bonded": "C to 2 Ir (×3); O to 2 Ir (×2)"}}, "at_the_top": {"bonds_to_the_slab_Å": {"C1–Ir(s)": [2.13, 2.14], "C3–Ir(s)": [2.04, 2.05], "C6–Ir(s)": [2.09, 2.33], "O9–Ir(s)": [2.11, 2.14], "O10–Ir(s)": [2.0, 2.02]}, "own_bonds_Å": {"C1–C3": 1.45, "C3–C4": 1.53, "C4–C6": 1.55, "C6–H7": 1.35, "C4–O9": 1.49}, "bader_charge_e": -1.56, "bader_charges_e": {"C1": -0.21, "C3": -0.25, "C4": 0.44, "C6": -0.43, "O9": -0.85, "O10": -0.83}, "work_function_eV": {"clean": 5.81, "with_it": 5.19}, "d_band_centre_of_the_bonded_atoms_when_clean_eV": -2.02, "largest_move_of_a_slab_atom_Å": 0.15, "wavenumbers_cm-1": "1514i 210 248 299 328 361 383 392 430 460 482 492 564 577 588 628 749 765 871 931 1025 1077 1151 1175 1196 1250 1362 2882 2937 2997", "structure_Å": "C1 0.00 0.00 1.56; H2 0.49 0.01 2.55; C3 -1.44 -0.01 1.42; C4 -2.76 -0.01 2.19; H5 -2.71 0.11 3.29; C6 -3.56 -1.25 1.74; H7 -3.15 -2.54 1.73; H8 -4.25 -1.59 2.54; O9 -3.37 1.24 1.65; O10 -3.35 -3.86 1.48; Ir(s) 0.74 -1.33 0.07; Ir(s) 0.73 1.36 0.07; Ir(s) -1.97 -1.42 0.05; Ir(s) -1.96 1.48 0.10; Ir(s) -4.77 -1.30 0.03; Ir(s) -4.82 1.39 0.08; Ir(s) -1.94 -4.10 0.06; Ir(s) -4.79 -4.06 0.10"}}, "run_times": ["a search for a fragment's poses with the learned potential PET-MAD (89 atoms): 598 s on 16 vCPUs (AMD EPYC).", "a search for a step's saddles with the learned potential PET-MAD (90 atoms): 1,806 s on 16 vCPUs (Intel Xeon).", "rev-vdW-DF2 search for a saddle and its ends in our DFT code, with the learned potential PET-MAD choosing the steps (90 atoms): 830 s on 16 vCPUs (AMD EPYC).", "rev-vdW-DF2 relaxation of a slab in our DFT code (80 atoms): 58 s on 16 vCPUs (Intel Xeon).", "rev-vdW-DF2 single point on a slab in our DFT code, with a search for lower electronic states, 3 runs (80 to 90 atoms): 29 to 745 s each on 16 vCPUs (AMD EPYC, Intel Xeon).", "r²SCAN+rVV10 single point on a slab in our DFT code, with a search for lower electronic states, 2 runs (80 to 90 atoms): 193 to 599 s each on 16 vCPUs (AMD EPYC, Intel Xeon).", "optB88-vdW single point on a slab in our DFT code, with a search for lower electronic states, 2 runs (80 to 90 atoms): 49 to 112 s each on 16 vCPUs (AMD EPYC).", "RPBE single point on a slab in our DFT code, with a search for lower electronic states, 2 runs (80 to 90 atoms): 51 to 56 s each on 16 vCPUs (AMD EPYC).", "searches for saddles and their ends with a learned potential, and not DFT (90 atoms): 13 s on one shared H100.", "rev-vdW-DF2 force constants of an adsorbate by finite differences in our DFT code, 2 runs (90 atoms): 1,861 to 2,305 s each on 16 vCPUs (Intel Xeon)."]}